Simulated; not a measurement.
{"formula": "K2CdP2O6", "space_group": "C2/m", "property": "effective masses", "method": {"name": "r²SCAN without spin–orbit coupling or phonons, as the bare bands' conductivity masses, averaged over each edge's carriers at 300 K", "program": "The DFT code and BoltzTraP2 26.3.1", "known_error": "In our tests against HSE06 with spin–orbit coupling, r²SCAN's mean masses were 8% off for the electrons of 12 semiconductors and 13% off for the holes of nine, which were mostly too light."}, "notes": ["A carrier's mass is the harmonic mean over directions.", "The distance to the next band is the least at one k-point, among the states within 0.1 eV of the edge.", "Coordinates of k are in the reciprocal axes of the conventional cell.", "The remaining notes are on the crystal's structure and ground state.", "The gap in r²SCAN is typically 20 to 30% too narrow, by our tests."], "structure": {"cell": {"a": 9.927, "b": 5.659, "c": 6.614, "beta": 121.98}, "sites": [["K", "4i", 0.2135, 0, 0.6943], ["Cd", "2a", 0, 0, 0], ["P", "4i", 0.4565, 0, 0.3096], ["O", "4i", 0.2754, 0, 0.1716], ["O", "8j", 0.0258, 0.2746, 0.2702]], "relaxed_in": "r²SCAN", "starting_structure": "a calculated one from the Alexandria database"}, "values": {"electron_mass_mₑ": 0.6, "electron_masses_by_direction_mₑ": {"at 4° from c": 0.4, "along b": 0.52, "at 4° from the normal to the bc plane": 1.7}, "electron_density_of_states_mass_mₑ": 0.69, "effective_density_of_conduction_states_at_300_K_per_cm3": 1.4e+19, "conduction_bottom_at": "zone-boundary point k = (0, 0, 0.5)", "distance_to_the_next_conduction_band_eV": 2.23, "hole_mass_mₑ": 1.1, "hole_masses_by_direction_mₑ": {"along c": 0.51, "along b": 1.3, "normal to the bc plane": 15}, "hole_density_of_states_mass_mₑ": 3.0, "effective_density_of_valence_states_at_300_K_per_cm3": 1.3e+20, "valence_top_at": "zone-boundary point k = (0.5, 0.5, −0.5)", "distance_to_the_next_valence_band_eV": 1.02}, "ground_state": {"method": "r²SCAN", "program": "dft", "energy_above_hull_meV_per_atom": 31, "magnetic_order": "none"}, "run_times": {"this_property": ["r²SCAN single point with band energies (11 atoms, 60 k-points, bands at 95 k-points): 22 s on 4 vCPUs (Intel Xeon).", "r²SCAN single point with band energies, 4 runs (11 atoms, 60 k-points): from 9 s (bands at 281 k-points) to 23 s (bands at 260 k-points) on 16 vCPUs (Intel Xeon), summing to 52 s.", "BoltzTraP2, band interpolation and Boltzmann transport (11 atoms, 2 bands, 596 irreducible k-points): 4 s on 4 vCPUs (AMD EPYC).", "Together these used 16 vCPU-minutes."]}}